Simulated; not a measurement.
{"formula": "Y3VO7", "space_group": "C222_1", "property": "surface energy and band edges", "of": {"face": "(1 1 0)", "terminations": ["O, with 2 O at 0.27 Å beneath it as cut", "O, with O at 1.29 Å and O at 1.39 Å beneath it as cut"]}, "method": {"name": "r²SCAN on a slab, with HSE06 for the band edges that are marked so", "program": "dft", "known_error": "In our tests on ten faces, ionisation energies were on average 0.4 eV off in HSE06 and 0.8 in r²SCAN, and up to 1.1 and 1.7 too low (MgO), and seven faces' affinities 0.3 and 0.4 eV off on average, and up to 0.9 and 1.2; the surface energy is untested."}, "notes": ["The band edges are the crystal's own, and leave out the face's states in the gap, which either side may hold.", "The cut parts a slightly buckled plane of atoms, and a face that ends in the whole plane can have very different values.", "The cut breaks 13.0 Y–O (2.20 to 2.46 Å) and 2.2 V–O (2.00 Å) bonds per nm², besides 4.3 Y–O (3.17 Å) contacts, for the two new faces together.", "The slab's two sides differ, so its energy and stress are their means, and any pair of numbers is in the order of the terminations.", "The slab is bare and stoichiometric. A learned potential (PET-OMat) chose its cut and starting positions, from which r²SCAN relaxed it, with its middle held. A reconstruction may have been missed.", "The remaining notes are on the crystal's structure and ground state.", "The gap in r²SCAN is typically 20 to 30% too narrow, by our tests."], "caution": "Some of these results are doubtful; see the notes after them.", "values": {"mean_surface_energy_J_per_m2": 0.93, "ionisation_energy_eV": [6.61, 6.54], "electron_affinity_eV": [4.77, 4.7], "ionisation_energy_hse06_eV": [7.37, 7.22], "electron_affinity_hse06_eV": [4.44, 4.28], "filled_surface_states_above_valence_top_eV": 0.42, "mean_tensile_surface_stress_averaged_over_directions_N_per_m": 1.4, "outer_atoms_move_out_from_slab_middle_A": [{"O": -0.09}, {"O": -0.05}]}, "structure": {"cell": {"a": 7.475, "b": 10.297, "c": 7.247}, "sites": [["Y", "4a", 0.05, 0, 0], ["Y", "8c", 0.2308, 0.2721, 0.7623], ["V", "4a", 0.5089, 0, 0], ["O", "4b", 0, 0.1292, 0.25], ["O", "4b", 0, 0.5578, 0.25], ["O", "4b", 0, 0.8596, 0.25], ["O", "8c", 0.164, 0.3763, 0.0478], ["O", "8c", 0.1975, 0.3767, 0.4792]], "relaxed_in": "r²SCAN", "starting_structure": "a guess, made by putting other elements into another crystal's structure, and relaxing or resizing it with learned potentials", "slab": {"atoms": 66, "thickness_A": 18.1, "surface_cell": {"a": 6.36, "b": 7.25, "gamma": 90.0}}}, "ground_state": {"method": "r²SCAN", "program": "dft", "energy_above_hull_meV_per_atom": 71, "magnetic_order": "none"}, "notes_on_the_results": {"notes": ["The surface energy isn't converged with thickness: a thinner slab gives 1.02 J/m².", "The remaining notes are on the crystal's structure and ground state.", "An estimate puts this formula's other structure higher. It rests on a stored DFT result in the DFT code's r²SCAN+rVV10, shifted by a fit to the scale of the DFT code's r²SCAN. Only the shift depends on a structure that a learned potential relaxed."]}, "run_times": {"this_property": ["The learned potential PET-OMat, first guess at the structure, which DFT may not use (22 atoms): 7 s on 4 vCPUs (Intel Xeon).", "The learned potential PET-OMat, screening and relaxations of candidate slabs, 4 runs: from 2.5 min (at most 200 atoms, 1 face) to 5.7 min (at most 128 atoms, 13 faces) on 16 vCPUs, summing to 14 min.", "r²SCAN relaxation in a fixed cell, 6 runs (cell with vacuum): from 36 s (44 atoms, 9 k-points, 8 steps) to 1.9 min (132 atoms, 6 k-points, 9 steps) on 16 vCPUs (AMD EPYC), summing to 6.2 min.", "r²SCAN single point, 9 runs (cell with vacuum): from 17 s (88 atoms, 2 k-points) to 67 s (132 atoms, 6 k-points) on 16 vCPUs (AMD EPYC), summing to 5.5 min.", "r²SCAN single point, 5 runs: from 14 s (22 atoms, 48 k-points) to 29 s (44 atoms, 4 k-points, cell with vacuum) on 4 vCPUs (AMD EPYC), summing to 1.9 min.", "r²SCAN single point with band energies, 3 runs (cell with vacuum): from 67 s (66 atoms, 12 k-points, bands at 20 k-points) to 2.6 min (132 atoms, 6 k-points, bands at 14 k-points) on 16 vCPUs (AMD EPYC), summing to 4.9 min.", "r²SCAN single point with band energies, 2 runs (22 atoms, bands at 1 k-point): 14 s (36 k-points) and 15 s (48 k-points) on 4 vCPUs (AMD EPYC).", "HSE06 single point with band energies (22 atoms, 48 k-points, bands at 1 k-point): 33 s on 16 vCPUs (AMD EPYC).", "HSE06 single point, 3 runs (cell with vacuum): from 35 s (44 atoms, 4 k-points) to 91 s (88 atoms, 2 k-points) on 16 vCPUs (AMD EPYC), summing to 2.7 min.", "Together these used 9.2 vCPU-hours.", "These runs were for 3 cuts of its faces together."]}}